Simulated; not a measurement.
{"formula": "TlBiCuCl6", "space_group": "C2", "property": "Bader charges", "method": {"name": "r²SCAN+U+rVV10 (U = 3 eV on Cu), with Bader's analysis of the density", "program": "our DFT code", "known_error": "In our tests on over 100 crystals, our DFT code's and VASP's mean charges of an element differed by 0.01 e in the median, and by about 0.3 e at most, in perchlorates, where our DFT code's match a calculation with all the electrons."}, "notes": ["A Bader charge is not an oxidation state: in a salt it's usually smaller, and in an alloy it also counts how the atoms share the space.", "Our own script averages the atoms' charges, and gives any maximum of the density on a bond between two like atoms of a non-metal or metalloid to those atoms.", "The values leave out spin–orbit coupling.", "The remaining notes are on the crystal's structure and ground state.", "In our tests on five chlorides and bromides, the gap in r²SCAN with a U was up to 1.5 eV too narrow.", "r²SCAN+U+rVV10 can choose the wrong magnetic order, or give one to a crystal that really has none.", "Where Cu is beyond divalent, the gap and the moments can be false: r²SCAN with a U gave both to LaCuO₃, whose films are paramagnetic metals (Wang et al., arXiv:2504.07369, 2025)."], "structure": {"cell": {"a": 6.94, "b": 11.356, "c": 6.706, "beta": 94.35}, "sites": [["Tl", "2a", 0, 0, 0], ["Bi", "2b", 0, 0.6653, 0.5], ["Cu", "2b", 0, 0.3231, 0.5], ["Cl", "4c", 0.1263, 0.4645, 0.7176], ["Cl", "4c", 0.1665, 0.1804, 0.6922], ["Cl", "4c", 0.1888, 0.8069, 0.7541]], "relaxed_in": "r²SCAN+U+rVV10 (U = 3 eV on Cu)", "starting_structure": "a calculated one from the Alexandria database"}, "values": {"mean_charges_e": {"Tl": 0.8, "Bi": 1.75, "Cu": 1.03, "Cl": -0.6}, "mean_basin_volumes_Å3": {"Tl": 32.2, "Bi": 20.6, "Cu": 11.1, "Cl": 32.0}}, "ground_state": {"method": "r²SCAN+U+rVV10", "program": "our DFT code", "energy_above_hull_meV_per_atom": 54, "magnetic_order": "antiferromagnetic"}, "notes_on_the_results": {"notes": ["The basins leave out 3% of the cell, where the density is under 0.001 electrons per bohr³."]}, "run_times": {"this_property": ["Our DFT code, r²SCAN+U+rVV10 single point with Bader charges (18 atoms, 90 k-points, spin-polarised): 84 s on 16 vCPUs (Intel Xeon)."]}}